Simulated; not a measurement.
{"property": "core-level binding energies and their shifts (XPS)", "molecule": "AlMe2Cl", "molecule_name": "chlorodimethylaluminium", "structure_from": "One conformer of a single free molecule, which r²SCAN+rVV10 in our DFT code relaxed from the learned potential OrbMol's. Some such vapours are largely dimers, and some of these compounds may never have been made.", "series": ["Core levels of the methylaluminium chlorides, as free molecules, changing the number of Cl", "Core levels of compounds of Al, as free molecules, changing the ligands", "Core levels of the compounds MMe2Cl, as free molecules, changing the central atom M"], "definition": "A binding energy is the energy that takes one electron out of that atom's core shell, with the other electrons relaxed and the nuclei held, as in the main line of an X-ray photoelectron spectrum (XPS). It counts from the vacuum level. A shift is this line less the other, so that a positive one is a higher binding energy. Its initial-state part is the change in the depth of the shell's Kohn–Sham level without a hole, and its final-state part is the rest, which is negative where the hole is better screened. Satellites, multiplets and vibrations are left out.", "method": "Plane-wave PAW DFT in VASP 6.6.1, in r²SCAN, HSE06, RPBE and PBEsol, all on that one structure, with a cutoff of 450 eV, real-space projectors, Gaussian smearing of 0.05 eV and a cube 15 Å wide, with the Coulomb kernel cut off. The PAW files are Al_GW, C, H and Cl_GW. Each energy is the difference of two self-consistent total energies, with and without the hole (ΔSCF). The hole is spherical and has no spin, and the rest of the core is frozen. The runs have no spin. The electron leaves the molecule. With a hole the bands' fillings are held, with few or no empty bands, so VASP's warnings of too few bands and of their order are expected. The energy is minimised until a step gains under 3 meV, or for at most 40 steps (twice, if those still gain over 30), in PBEsol from the ground state's orbitals, and then in each other functional from the last one's. That aims at the state which grows out of the ground state, though where the hole pulls an empty level down, electrons can drift into it. Charges are Bader's, from critic2, and count the hole's own. They're only a rough guide to a shift, since a hole makes its atom's basin swell, and the border between two atoms of one element moves easily.", "scale": "The calculation gives only differences, so each functional is made to match one measured line of each element, which no shift depends on: Al 2p3/2 at 72.7 eV from the Fermi level in aluminium (as given by Preobrajenski et al., 2021), with HSE06 made to match r²SCAN on AlCl3 gas instead; C 1s at 290.84 eV in CH4 gas (as given by Wang and Chong, 2025); Cl 2p3/2 at 207.39 eV in HCl gas (as given by Beach, 1985). ", "known_errors": "Our lab check was on free molecules. r²SCAN missed 90 measured shifts between two gases or two atoms of one by 0.14 eV on average, or 7% of their mean size (HSE06 by 0.16 eV, RPBE by 0.21 eV and PBEsol by 0.17 eV), and by 0.8 at most, and had the right sign in 86 of the 86 of 0.2 eV or more. That met our own marks. It didn't cover all of this molecule's elements. The scale of Al is set in a metallic crystal, and carries over to other materials less well. On such scales r²SCAN's binding energies of gases were off from measurements by -0.1 to +0.1 eV for Sn, -1.2 to -0.3 eV for Ti, -1.1 to -0.3 eV for Cr, +0.3 to +0.4 eV for Fe and +0.2 to +0.9 eV for Co (at most 0.3%), and no other element was tested. A distance between such a line and another element's has that error too, and shifts between like compounds should be surer. On the molecules by which we chose the PAW files, r²SCAN's shifts differed on average from those of all-electron PySCF, whose whole core relaxes, by 0.15 eV for Al (6%; 6 molecules; 0.09 eV in the final-state part alone), 0.05 eV for C (1%; 10 molecules; 0.03 eV in the final-state part alone) and 0.09 eV for Cl (3%; 7 molecules; 0.03 eV in the final-state part alone). A line also depends on its structure: bonds 0.02 Å shorter moved one molecule's Hf 4f by 0.22 eV.", "second_code": "PySCF repeated the shifts on the same structures, also with a spherical hole that has no spin, but always in the line's own shell, and with the whole core relaxed. Its r²SCAN has all electrons, scalar relativity (X2C), and Dyall's triple-zeta basis, with its core functions on the hole's atom. That missed 84 of our check's measured shifts by 0.14 eV on average, or 7%, where VASP's r²SCAN missed them by 0.13. Its CCSD(T) correlates the valence of a Hartree–Fock state, in which our own script holds the hole as a fixed potential. It has no relativity, and def2-TZVP, which is uncontracted on the hole's atom. That missed 59 of our check's measured shifts by 0.07 eV on average, or 3%, where VASP's r²SCAN missed them by 0.10.", "lines": [{"line": "Al 2p3/2", "atom": "Al1", "which_is": "Al bonded to 2 C and Cl", "atoms_like_it_with_itself": 1, "bond_lengths_ang": {"C": [1.94, 1.94], "Cl": [2.11]}, "binding_energy_eV": {"r²SCAN": 80.45, "HSE06": 80.43, "RPBE": 80.34, "PBEsol": 80.37}, "shifts": [{"from": "free AlCl3's Al bonded to 3 Cl", "eV": {"r²SCAN": -2.18, "HSE06": -2.2, "RPBE": -2.05, "PBEsol": -2.04}, "initial-state_part_in_r²SCAN_eV": -2.27, "final-state_part_in_r²SCAN_eV": 0.09}], "that_shift_in_PySCF": {"eV": {"r²SCAN": -2.12, "CCSD(T)": -2.13}}, "in_r²SCAN": {"bader_charge_without_and_with_the_hole_e": [2.26, 2.31]}}, {"line": "C 1s", "atom": "C2", "which_is": "C bonded to 3 H and Al", "atoms_like_it_with_itself": 2, "bond_lengths_ang": {"H": [1.09, 1.09, 1.09], "Al": [1.94]}, "binding_energy_eV": {"r²SCAN": 289.91, "HSE06": 289.94, "RPBE": 289.88, "PBEsol": 290.0}, "shifts": [{"from": "free CH4's C bonded to 4 H", "eV": {"r²SCAN": -0.93, "HSE06": -0.9, "RPBE": -0.96, "PBEsol": -0.84}, "initial-state_part_in_r²SCAN_eV": -0.04, "final-state_part_in_r²SCAN_eV": -0.89}], "that_shift_in_PySCF": {"eV": {"r²SCAN": -0.94, "CCSD(T)": -0.98}}, "in_r²SCAN": {"bader_charge_without_and_with_the_hole_e": [-0.74, -1.41]}}, {"line": "Cl 2p3/2", "atom": "Cl3", "which_is": "Cl bonded to Al", "atoms_like_it_with_itself": 1, "bond_lengths_ang": {"Al": [2.11]}, "binding_energy_eV": {"r²SCAN": 205.35, "HSE06": 205.33, "RPBE": 205.29, "PBEsol": 205.37}, "shifts": [{"from": "free HCl's Cl bonded to H", "eV": {"r²SCAN": -2.04, "HSE06": -2.06, "RPBE": -2.1, "PBEsol": -2.02}, "initial-state_part_in_r²SCAN_eV": -1.02, "final-state_part_in_r²SCAN_eV": -1.02}], "that_shift_in_PySCF": {"eV": {"r²SCAN": -2.02, "CCSD(T)": -1.95}}, "in_r²SCAN": {"bader_charge_without_and_with_the_hole_e": [-0.83, 0.03]}}], "agreement_of_the_functionals": {"shifts_whose_sign_they_agree_on": 3, "shifts_whose_sign_they_disagree_on": 0, "their_mean_span": "0.12 eV, or 7% of the shifts' mean size"}, "structure": {"about": "In Å. The atoms with lines are numbered.", "atoms": ["Al1 0.00 0.00 0.00", "C2 1.17 1.46 0.50", "Cl3 0.92 -1.86 -0.37", "C -1.93 0.06 -0.20", "H -2.41 -0.64 0.48", "H -2.22 -0.24 -1.21", "H -2.34 1.05 -0.02", "H 0.63 2.38 0.72", "H 1.89 1.67 -0.29", "H 1.76 1.20 1.39"]}, "run_times": ["a molecule's ground state and core hole in PySCF, in r²SCAN, 3 runs (10 atoms): 61 to 88 s each on 16 vCPUs (AMD EPYC, Intel Xeon).", "a molecule's ground state and core hole in PySCF, in CCSD(T), 3 runs (10 atoms): 154 to 244 s each on 16 vCPUs (AMD EPYC, Intel Xeon)."]}